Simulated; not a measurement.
{"property": "core-level binding energies and their shifts (XPS)", "surface": "bare monoclinic HfO₂(-111)", "species": "SiF4 (silicon tetrafluoride), after a reaction on the surface. It is split into F3Si (bonded to the surface's Hf and O) and F (bonded to the surface's Hf). Within the adsorbate 1 Si–F bond opened.", "structure_from": "r²SCAN+rVV10 in our DFT code relaxed it, after a search with a learned potential. That search was for the whole adsorbate and met this product on the way, so other products may lie lower, and the barrier to it wasn't calculated. In that functional it lies at -2.41 eV from the clean slab and the free adsorbate.", "series": ["Core levels of the products of the adsorption of the compounds SiX4 on bare monoclinic HfO₂(-111), changing the ligands", "Core levels of the products of the adsorption of the compounds MF4 on bare monoclinic HfO₂(-111), changing the central atom M", "Core levels of the products of the adsorption of SiF4 on bare oxides, changing the oxide", "Core levels of the products of the adsorption of SiF4 on monoclinic HfO₂(-111), changing how the surface is ended"], "slab": "The slab was cut from the bulk crystal, with 3 trilayers, of which the lowest is held. Its back is bare and relaxed. Here its cell has 72 O, 36 Hf, Si and 4 F in all, on 1.31 nm², which makes 0.76 of the added species per nm².", "definition": "A binding energy is the energy that takes one electron out of that atom's core shell, with the other electrons relaxed and the nuclei held, as in the main line of an X-ray photoelectron spectrum (XPS). It counts from the clean face's vacuum level, with the substrate's own lines held where they are on the clean face, as spectra are aligned in practice. A measured spectrum counts from the sample's Fermi level, and so lies several eV lower, so it's the distances between the lines here, the substrate's included, that compare with one. A shift is this line less the other, so that a positive one is a higher binding energy. Its initial-state part is the change in the depth of the shell's Kohn–Sham level without a hole, and its final-state part is the rest, which is negative where the hole is better screened. Satellites, multiplets and vibrations are left out.", "method": "Plane-wave PAW DFT in VASP 6.6.1, in r²SCAN, HSE06 and PBEsol, all on that one structure, with a cutoff of 450 eV, real-space projectors, Gaussian smearing of 0.05 eV, the Γ point, and the Coulomb kernel cut off across the vacuum. The PAW files are O, Hf_sv_GW, Si_GW and F. Each energy is the difference of two self-consistent total energies, with and without the hole (ΔSCF). The hole is spherical and has no spin, and the rest of the core is frozen. The runs have no spin. The electron leaves the slab. Our own classical correction turns the thin slab, with a hole in every cell, into a thick solid with one hole. It treats the hole as a charge in a layered dielectric (after Komsa and Pasquarello, Phys. Rev. Lett. 110, 095505, 2013), whose permittivity is the slab's own answer to a field in r²SCAN. With a hole the bands' fillings are held, with few or no empty bands, so VASP's warnings of too few bands and of their order are expected. The energy is minimised until a step gains under 3 meV, or for at most 16 steps (twice, if those still gain over 30), in PBEsol from the ground state's orbitals, and then in each other functional from the last one's. That aims at the state which grows out of the ground state, though where the hole pulls an empty level down, electrons can drift into it. Charges are Bader's, from critic2, and count the hole's own. They're only a rough guide to a shift, since a hole makes its atom's basin swell, and the border between two atoms of one element moves easily. So a species' gain of Bader electrons overstates what the hole draws from the slab, most of all where its atom is bonded to the surface. A bond here is a distance within about 0.4 Å of the sum of two covalent radii.", "scale": "The calculation gives only differences, so each functional is made to match one measured line of each element, which no shift depends on: Si 2p3/2 at 107.1 eV in SiH4 gas (our estimate from the 107.3 eV that Ozaki et al., 2016 give for Si 2p, which we take for the doublet's centre); F 1s at 694.31 eV in HF gas (as given by Beach, 1985); Hf 4f7/2 at 14.2 eV from the Fermi level in hafnium (as given by the X-Ray Data Booklet), with HSE06 made to match r²SCAN on HfCl4 gas instead; O 1s at 539.9 eV in H2O gas (as given by Ozaki et al., 2016). ", "known_errors": "Our lab check was on OH, water and small molecules on oxides, half of them on TiO₂. r²SCAN missed 14 measured shifts between two lines of one element in one sample by 0.30 eV on average, or 11% of their mean size (HSE06 by 0.31 eV and PBEsol by 0.29 eV), and by 1.1 at most, and had the right sign in 14 of the 14 of 0.2 eV or more. It missed 4 distances between lines of unlike elements by 0.34 eV on average, or 0.16% (HSE06 by 0.26 eV and PBEsol by 0.53 eV), and by 0.5 at most. That met our own marks. It had no case like this one, with such a species on this sort of substrate, so these values' errors may be larger. A transition metal's own line in a compound is less sure: r²SCAN missed 6 measured shifts of Ti, Cr, Fe and Co between gases by 0.45 eV on average, or 18% (HSE06 by 0.30 eV). The scale of Hf is set in a metallic crystal, and carries over to other materials less well. On such scales r²SCAN's binding energies of gases were off from measurements by -0.1 to +0.1 eV for Sn, -1.2 to -0.3 eV for Ti, -1.1 to -0.3 eV for Cr, +0.3 to +0.4 eV for Fe and +0.2 to +0.9 eV for Co (at most 0.3%), and no other element was tested. A distance between such a line and another element's has that error too, and shifts between like compounds should be surer. On the molecules by which we chose the PAW files, r²SCAN's shifts differed on average from those of all-electron PySCF, whose whole core relaxes, by 0.18 eV for Si (7%; 6 molecules; 0.11 eV in the final-state part alone), 0.03 eV for F (3%; 8 molecules; 0.01 eV in the final-state part alone), 0.04 eV for Hf (2%; 3 molecules; 0.25 eV in the final-state part alone) and 0.03 eV for O (2%; 8 molecules; 0.05 eV in the final-state part alone). In tests on a few insulators and semiconductors, a line moved by 0.03 eV on average and 0.16 at most with the holes twice as far apart, at the same coverage (21 holes, in PBEsol); by 0.03 eV on average and 0.10 at most with a thicker slab (9 holes, in PBEsol); by 0.01 eV on average and 0.08 at most with a finer k-mesh (15 holes, in PBEsol); by 0.03 eV on average and 0.13 at most with a cutoff of 600 eV and exact projectors (9 holes, in r²SCAN). Between our thin slabs of one compound, the distance of the substrate's own lines from each other varies by up to about 0.4 eV (0.7 in SrTiO₃). No shift of a surface species from a free molecule was checked against measurements, and such a one also has the error of the face's vacuum level. The lines are for this coverage, and include the field of the species in the other cells. In three PBEsol tests outside metals, a quarter of the coverage moved a line by 0.14 to 0.37 eV, or 14 to 27% of the species' change to the vacuum level. A line also depends on its structure: bonds 0.02 Å shorter moved one molecule's Hf 4f by 0.22 eV.", "substrate": {"about": "Its own lines are of a hole on one atom near the clean slab's middle, which is only 4 Å under its outermost atoms, moved by their initial-state shifts to the mean of that element's atoms there.", "binding_energy_eV": {"Hf 4f7/2": {"r²SCAN": 21.57, "HSE06": 21.54, "PBEsol": 21.24}, "O 1s": {"r²SCAN": 535.48, "HSE06": 535.48, "PBEsol": 535.65}}, "standard_deviation_of_those_atoms'_levels_in_r²SCAN_eV": {"Hf": 0.1, "O": 0.33}, "electronic_permittivity_in_the_slab's_middle_in_r²SCAN": 4.5, "change_of_the_vacuum_level_from_the_clean_face's_in_r²SCAN_eV": 0.22}, "lines": [{"line": "Si 2p3/2", "atom": "Si1", "which_is": "Si in F3Si, bonded to 3 F, and to O of the surface", "atoms_like_it_with_itself": 1, "bond_lengths_ang": {"F": [1.56, 1.58, 1.61], "surface O": [1.6]}, "height_over_the_clean_face's_outermost_heavy_atom_ang": 1.4, "binding_energy_eV": {"r²SCAN": 109.7, "HSE06": 109.8, "PBEsol": 109.39}, "shifts": [{"from": "free SiF4's Si bonded to 4 F", "eV": {"r²SCAN": -2.17, "HSE06": -2.17, "PBEsol": -2.2}, "initial-state_part_in_r²SCAN_eV": -0.37, "final-state_part_in_r²SCAN_eV": -1.8}], "in_r²SCAN": {"bader_charge_without_and_with_the_hole_e": [3.25, 3.55], "species'_gain_of_bader_electrons_with_the_hole": 0.34, "correction_for_the_hole's_images_already_included_eV": 2.58}}, {"line": "F 1s", "atom": "F2", "which_is": "F, bonded to Hf of the surface", "atoms_like_it_with_itself": 1, "bond_lengths_ang": {"surface Hf": [2.03]}, "height_over_the_clean_face's_outermost_heavy_atom_ang": 0.3, "binding_energy_eV": {"r²SCAN": 689.27, "HSE06": 689.16, "PBEsol": 689.28}, "shifts": [{"from": "free SiF4's F bonded to Si", "eV": {"r²SCAN": -5.3, "HSE06": -5.39, "PBEsol": -5.25}, "initial-state_part_in_r²SCAN_eV": -2.38, "final-state_part_in_r²SCAN_eV": -2.92}], "in_r²SCAN": {"bader_charge_without_and_with_the_hole_e": [-0.77, -0.02], "species'_gain_of_bader_electrons_with_the_hole": 0.23, "correction_for_the_hole's_images_already_included_eV": 2.33}}, {"line": "F 1s", "atom": "F3", "which_is": "F in F3Si, bonded to Si, and to Hf of the surface", "atoms_like_it_with_itself": 1, "bond_lengths_ang": {"Si": [1.61], "surface Hf": [2.43]}, "height_over_the_clean_face's_outermost_heavy_atom_ang": 1.0, "binding_energy_eV": {"r²SCAN": 693.05, "HSE06": 693.0, "PBEsol": 692.9}, "shifts": [{"from": "free SiF4's F bonded to Si", "eV": {"r²SCAN": -1.52, "HSE06": -1.55, "PBEsol": -1.62}, "initial-state_part_in_r²SCAN_eV": 0.41, "final-state_part_in_r²SCAN_eV": -1.93}], "in_r²SCAN": {"bader_charge_without_and_with_the_hole_e": [-0.84, -0.04], "species'_gain_of_bader_electrons_with_the_hole": 0.17, "correction_for_the_hole's_images_already_included_eV": 2.5}}, {"line": "F 1s", "atom": "F4", "which_is": "F in F3Si, bonded to Si", "atoms_like_it_with_itself": 2, "bond_lengths_ang": {"Si": [1.56]}, "height_over_the_clean_face's_outermost_heavy_atom_ang": 2.4, "binding_energy_eV": {"r²SCAN": 692.73, "HSE06": 692.7, "PBEsol": 692.65}, "shifts": [{"from": "free SiF4's F bonded to Si", "eV": {"r²SCAN": -1.84, "HSE06": -1.85, "PBEsol": -1.88}, "initial-state_part_in_r²SCAN_eV": -0.51, "final-state_part_in_r²SCAN_eV": -1.33}], "in_r²SCAN": {"bader_charge_without_and_with_the_hole_e": [-0.82, 0.01], "species'_gain_of_bader_electrons_with_the_hole": 0.17, "range_of_the_like_atoms'_initial-state_shifts_from_this_one_eV": [0.0, 0.13], "correction_for_the_hole's_images_already_included_eV": 2.74}}, {"line": "Hf 4f7/2", "atom": "Hf5", "which_is": "surface Hf bonded to 6 O, and to F of the species", "atoms_like_it_with_itself": 2, "bond_lengths_ang": {"O": [2.04, 2.14, 2.15, 2.19, 2.22, 2.23], "species F": [2.03]}, "height_over_the_clean_face's_outermost_heavy_atom_ang": -1.3, "binding_energy_eV": {"r²SCAN": 21.67, "HSE06": 21.65, "PBEsol": 21.34}, "shifts": [{"from": "the substrate's own line", "eV": {"r²SCAN": 0.1, "HSE06": 0.11, "PBEsol": 0.1}, "initial-state_part_in_r²SCAN_eV": -0.07, "final-state_part_in_r²SCAN_eV": 0.17}], "in_r²SCAN": {"bader_charge_without_and_with_the_hole_e": [2.67, 2.82], "range_of_the_like_atoms'_initial-state_shifts_from_this_one_eV": [0.0, 0.26], "correction_for_the_hole's_images_already_included_eV": 2.16}}, {"line": "O 1s", "atom": "O6", "which_is": "surface O bonded to 2 Hf, and to Si of the species", "atoms_like_it_with_itself": 1, "bond_lengths_ang": {"Hf": [2.22, 2.25], "species Si": [1.6]}, "height_over_the_clean_face's_outermost_heavy_atom_ang": 0.1, "binding_energy_eV": {"r²SCAN": 537.34, "HSE06": 537.36, "PBEsol": 537.36}, "shifts": [{"from": "the substrate's own line", "eV": {"r²SCAN": 1.85, "HSE06": 1.87, "PBEsol": 1.71}, "initial-state_part_in_r²SCAN_eV": 0.85, "final-state_part_in_r²SCAN_eV": 1.0}], "in_r²SCAN": {"bader_charge_without_and_with_the_hole_e": [-1.51, -0.87], "correction_for_the_hole's_images_already_included_eV": 2.37}}], "agreement_of_the_functionals": {"shifts_whose_sign_they_agree_on": 5, "shifts_whose_sign_they_disagree_on": 0, "other_shifts_within_0.1_eV_of_zero_in_one_or_more": 1, "their_mean_span": "0.08 eV, or 4% of the shifts' mean size"}, "clean_face's_top_atoms'_binding_energies_in_r²SCAN_eV": ["O bonded to 2 Hf, 0.0 Å deep: 534.35", "Hf bonded to 6 O, 1.4 Å deep: 21.67", "O bonded to 3 Hf, 0.5 Å deep: 535.17", "Hf bonded to 7 O, 1.4 Å deep: 21.33", "O bonded to 4 Hf, 2.2 Å deep: 535.37", "O bonded to 3 Hf, 1.0 Å deep: 535.04", "O bonded to 3 Hf, 2.5 Å deep: 535.28"], "structure": {"about": "In Å, with z along the outward normal. The atoms with lines are numbered, and the rest of the species and the slab's nearest atoms follow.", "cell_ang": [[11.87, 0.0, 0.0], [-4.945, 11.033, 0.0], [0.0, 0.0, 22.0]], "atoms": ["Si1 0.00 0.00 0.00", "F2 1.92 -1.94 -1.10", "F3 -0.69 -1.41 -0.37", "F4 1.11 -0.31 1.05", "Hf5 1.59 -3.12 -2.72", "O6 0.48 0.84 -1.27", "F -1.11 0.83 0.74", "O -0.34 -3.65 -2.31", "O 2.83 -1.60 -3.58", "O 1.98 -5.15 -3.30", "O 3.61 -3.67 -2.08", "O 1.19 -3.27 -4.90", "Hf 1.74 0.16 -2.97", "O 0.34 -1.30 -3.02", "Hf -1.07 2.02 -2.39", "Hf -1.57 -1.95 -2.57", "O 0.03 1.31 -3.86", "O -2.16 0.20 -1.96", "O 3.51 0.20 -1.89", "O 0.36 3.57 -2.21", "Hf 4.64 -1.74 -2.25", "O 2.64 2.14 -3.34", "O -2.78 -3.52 -1.86", "Hf 2.48 -1.69 -5.68", "Hf 2.31 -5.10 -5.40", "O 3.61 -3.53 -5.59", "Hf 4.06 -5.64 -2.56"]}, "run_times": ["the ground state of a slab in VASP, in PBEsol and then r²SCAN and then HSE06, with its answer to a field (113 atoms): 3,574 s on 16 vCPUs (AMD EPYC).", "a core hole of a slab in VASP, in PBEsol and then r²SCAN and then HSE06, 6 runs (113 atoms): 1,362 to 2,354 s each on 16 vCPUs (AMD EPYC, Intel Xeon)."]}